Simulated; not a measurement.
{"conductor": "Al (fcc)", "boundary": "Σ93 (825)[11-2] symmetric tilt boundary", "disorientation_deg": 35.2, "series": ["The resistance of grain boundaries in Al (fcc): symmetric tilt about [11-2]", "The resistance of the Σ93 (825)[11-2] symmetric tilt boundary in cubic conductors"], "method": "Landauer transmission at zero bias between two semi-infinite perfect crystals, from plane-wave PAW DFT in our DFT code, in r²SCAN, PBEsol and LAK (the meta-GGA of Lebeda, Aschebrock and Kümmel), all on one structure. The junction's potential comes from a slab of 235 atoms, with about 15 Å or more of each crystal, k-points that span 38 Å or more, a Gaussian smearing of 0.1 eV and no search for lower electronic states. Each crystal's potential comes from a bulk run of its own. The plane waves fade out smoothly around 300 eV in r²SCAN, 300 eV in PBEsol and 570 eV in LAK. The conductance per area, G, is averaged over the electrons' energies at 300 K, with the atoms at rest, and is summed over 539 inequivalent k-points in r²SCAN, which the program refined. With G₁ and G₂ the perfect crystals' ballistic conductances, the specific resistance is 1/G − (1/G₁ + 1/G₂)/2, a formula that takes the arriving electrons' directions to be randomised. 1 fΩ m² is 10⁻¹⁵ Ω m². In r²SCAN, PBEsol and LAK we left out the program's second self-consistent run, at 300 K and on refined k-points.", "structure_found_by": "The clean boundary is flat, ordered and at 0 K. 1,913 trials on interatomic potentials, ranked by the learned potential PET-MAD, proposed its forms. r²SCAN relaxed the best in a periodic bicrystal, whose boundaries are about 13 Å apart, and this is the lowest that ended soundly, or the simplest that ties with it. It was then set between two perfect crystals at r²SCAN's lattice, which were held at the offset of that bicrystal's grains, and r²SCAN relaxed the 19 Å between them again, in a slab with about 7 Å or more of each.", "tests": "On 15 ordered grain boundaries in 11 conductors, 25 Å of each crystal in the slab changed the resistance by at most 0.5%. Relaxing a region about 10 Å thicker around each of those boundaries changed its resistance by at most 2%. As a second code, SIESTA with TBtrans repeated 200 of our smaller ordered boundaries in PBEsol, on the same structures and by the same formula. Of those, 95 had a guest, and 183 were drawn at random. It gave no result on 2 more. Our DFT code's whole resistance differed from SIESTA's by a median 1.3%, and by at most 20%.", "lab_check": "This method missed its lab check. As a share of what measured polycrystals show for each boundary crossed, which is itself uncertain by up to twofold, the median resistance of clean coincidence boundaries was about 90% in Al, 20% in Cu and 20% in Ni. Against less certain measurements it was about 50% in Au and 80% in Mo. Aluminium's coherent twin resisted 9 times as much as in its one measurement, in each of two programs. Earlier studies by this method missed too, as real boundaries in bulk metals resisted more than the calculated ones.", "results": {"r²SCAN": {"specific_resistance_fOhm_m2": 0.361, "conductance_per_fOhm_m2": 0.9303, "perfect_crystal's_ballistic_conductance_per_fOhm_m2": 1.4, "percent_of_channels_reflected": 33.5, "program's_estimate_of_the_k_sum's_error_in_the_conductance_percent": 0.8}, "PBEsol": {"specific_resistance_fOhm_m2": 0.32, "conductance_per_fOhm_m2": 1.005, "perfect_crystal's_ballistic_conductance_per_fOhm_m2": 1.48, "percent_of_channels_reflected": 32.1, "program's_estimate_of_the_k_sum's_error_in_the_conductance_percent": 0.7}, "LAK": {"specific_resistance_fOhm_m2": 0.371, "conductance_per_fOhm_m2": 0.909, "perfect_crystal's_ballistic_conductance_per_fOhm_m2": 1.37, "percent_of_channels_reflected": 33.7, "program's_estimate_of_the_k_sum's_error_in_the_conductance_percent": 0.7}}, "range_across_methods_as_percent_of_their_mean": 14.5, "resistivity_that_one_such_boundary_across_a_line_every_10_nm_would_add_uOhm_cm": {"r²SCAN": 3.61, "PBEsol": 3.2, "LAK": 3.71}, "copper_calculated_likewise": {"boundary": "Σ93 (825)[11-2] symmetric tilt boundary", "specific_resistance_fOhm_m2": {"r²SCAN": 0.126, "PBEsol": 0.126, "LAK": 0.13}, "this_boundary's_over_that": {"r²SCAN": 2.9, "PBEsol": 2.5, "LAK": 2.9}}, "the_boundary": {"about": "In r²SCAN, for the clean boundary in the periodic bicrystal. A bond joins atoms within 3.41 Å. An atom is disturbed if its neighbours lie, as a root mean square, over a tenth of the shortest bond from their places in either grain.", "lattice_constants_A": [3.995, 3.995, 3.995], "energy_J_m2": 0.63, "excess_volume_A3_per_A2": 0.41, "repeat's_area_A2": 76.9, "the_boundary's_plane_is": "a mirror", "disturbed_atoms_per_nm2": 29.9, "net_bonds_missing_per_nm2": 11.7, "shortest_distances_A": {"bicrystal": {"Al–Al": 2.56}, "bulk": {"Al–Al": 2.82}}}, "its_electrons": {"method": "r²SCAN", "percent_reflected_at_0.15_eV_below_the_Fermi_level_at_it_and_0.15_eV_above": [32, 34, 34]}, "structure": {"repeat_in_the_plane_A": [[4.8924, 0.0, 0.0], [0.0, 15.727, 0.0]], "lower_crystal": {"fills_the_heights_below_A": 3.829, "vectors_A": [[4.8924, 0.0, 0.0], [0.0, 15.727, 0.0], [-0.8154, 4.8196, 0.2071]], "atoms_A": [["Al", 2.854, 5.454, 6.625]]}, "atoms_between_A": [["Al", 3.661, 5.713, 3.949], ["Al", 2.843, 10.522, 4.141], ["Al", 2.033, 15.36, 4.341], ["Al", 1.21, 4.46, 4.567], ["Al", 0.386, 9.262, 4.773], ["Al", 4.465, 14.086, 4.964], ["Al", 3.652, 3.192, 5.191], ["Al", 2.827, 7.994, 5.399], ["Al", 2.012, 12.816, 5.574], ["Al", 1.203, 1.94, 5.79], ["Al", 0.374, 6.743, 6.03], ["Al", 4.445, 11.544, 6.208], ["Al", 3.645, 0.658, 6.412], ["Al", 2.824, 5.474, 6.653], ["Al", 2.0, 10.275, 6.827], ["Al", 1.195, 15.121, 6.998], ["Al", 0.375, 4.23, 7.281], ["Al", 4.433, 9.013, 7.483], ["Al", 3.62, 13.841, 7.648], ["Al", 2.828, 2.954, 7.903], ["Al", 1.989, 7.743, 8.105], ["Al", 1.173, 12.558, 8.238], ["Al", 0.402, 1.71, 8.451], ["Al", 4.439, 6.5, 8.765], ["Al", 3.606, 11.287, 8.922], ["Al", 2.807, 0.416, 9.103], ["Al", 1.998, 5.219, 9.375], ["Al", 1.171, 10.022, 9.512], ["Al", 0.378, 14.867, 9.625], ["Al", 4.455, 3.989, 10.007], ["Al", 3.58, 8.756, 10.221], ["Al", 2.773, 13.563, 10.332], ["Al", 2.075, 2.725, 10.725], ["Al", 1.184, 7.512, 10.85], ["Al", 0.381, 12.34, 10.915], ["Al", 4.534, 1.463, 11.042], ["Al", 3.566, 6.253, 11.509], ["Al", 2.738, 11.055, 11.679], ["Al", 1.94, 0.109, 11.802], ["Al", 1.133, 4.987, 12.086], ["Al", 0.323, 9.804, 12.139], ["Al", 4.406, 14.651, 12.175], ["Al", 3.546, 4.212, 13.458], ["Al", 3.571, 1.427, 13.458], ["Al", 4.47, 12.153, 13.458], ["Al", 0.317, 7.307, 13.458], ["Al", 1.996, 13.474, 13.458], ["Al", 2.764, 8.724, 13.458], ["Al", 1.112, 2.539, 13.458], ["Al", 4.406, 14.651, 14.741], ["Al", 0.323, 9.804, 14.777], ["Al", 1.133, 4.987, 14.83], ["Al", 1.94, 0.109, 15.114], ["Al", 2.738, 11.055, 15.237], ["Al", 3.566, 6.253, 15.407], ["Al", 4.534, 1.463, 15.874], ["Al", 0.381, 12.34, 16.001], ["Al", 1.184, 7.512, 16.066], ["Al", 2.075, 2.725, 16.192], ["Al", 2.773, 13.563, 16.584], ["Al", 3.58, 8.756, 16.695], ["Al", 4.455, 3.989, 16.909], ["Al", 0.378, 14.867, 17.292], ["Al", 1.171, 10.022, 17.404], ["Al", 1.998, 5.219, 17.541], ["Al", 2.807, 0.416, 17.813], ["Al", 3.606, 11.287, 17.994], ["Al", 4.439, 6.5, 18.151], ["Al", 0.402, 1.71, 18.466], ["Al", 1.173, 12.558, 18.679], ["Al", 1.989, 7.743, 18.811], ["Al", 2.828, 2.954, 19.013], ["Al", 3.62, 13.841, 19.269], ["Al", 4.433, 9.013, 19.433], ["Al", 0.375, 4.23, 19.636], ["Al", 1.195, 15.121, 19.918], ["Al", 2.0, 10.275, 20.089], ["Al", 2.824, 5.474, 20.263], ["Al", 3.645, 0.658, 20.504], ["Al", 4.445, 11.544, 20.708], ["Al", 0.374, 6.743, 20.886], ["Al", 1.203, 1.94, 21.126], ["Al", 2.012, 12.816, 21.342], ["Al", 2.827, 7.994, 21.517], ["Al", 3.652, 3.192, 21.725], ["Al", 4.465, 14.086, 21.952], ["Al", 0.386, 9.262, 22.143], ["Al", 1.21, 4.46, 22.349], ["Al", 2.033, 15.36, 22.575], ["Al", 2.843, 10.522, 22.775], ["Al", 3.661, 5.713, 22.967]], "upper_crystal": {"fills_the_heights_above_A": 23.087, "vectors_A": [[-4.8924, 0.0, 0.0], [0.0, -15.727, 0.0], [0.8154, -4.8196, 0.2071]], "atoms_A": [["Al", 2.039, 10.273, 20.084]]}}, "run_times": ["r²SCAN relaxation between two leads, in our DFT code (159 atoms): 14 s on one H100.", "r²SCAN transmission in our DFT code (235 atoms): 117 s on one H100.", "PBEsol transmission in our DFT code (235 atoms): 121 s on one H100.", "LAK transmission in our DFT code (235 atoms): 217 s on one H100."]}